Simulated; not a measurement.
{"formula": "TlAcUO6", "space_group": "P-31c", "property": "Bader charges", "method": {"name": "r²SCAN, with Bader's analysis of the density", "program": "our DFT code", "known_error": "In our tests on over 100 crystals, our DFT code's and VASP's mean charges of an element differed by 0.01 e in the median, and by about 0.3 e at most, in perchlorates, where our DFT code's match a calculation with all the electrons."}, "notes": ["A Bader charge is not an oxidation state: in a salt it's usually smaller, and in an alloy it also counts how the atoms share the space.", "Our own script averages the atoms' charges, and gives any maximum of the density on a bond between two like atoms of a non-metal or metalloid to those atoms.", "The values leave out spin–orbit coupling.", "The remaining notes are on the crystal's structure and ground state.", "Where empty 5f levels set the gap, that in r²SCAN can be far narrower than a hybrid functional's, and we haven't tested it against measurement.", "With spin–orbit coupling a gap in r²SCAN is usually too narrow, so it needn't be nearer the real one than the gap without."], "structure": {"cell": {"a": 5.692, "c": 10.792}, "sites": [["Tl", "2c", "1/3", "2/3", 0.25], ["Ac", "2b", 0, 0, 0], ["U", "2d", "2/3", "1/3", 0.25], ["O", "12i", 0.024, 0.3686, 0.6404]], "relaxed_in": "r²SCAN", "starting_structure": "a calculated one from the Alexandria database"}, "values": {"mean_charges_e": {"Tl": 1.64, "Ac": 2.4, "U": 2.98, "O": -1.17}, "mean_basin_volumes_Å3": {"Tl": 16.0, "Ac": 23.3, "U": 14.2, "O": 16.3}}, "ground_state": {"method": "r²SCAN", "program": "our DFT code", "energy_above_hull_meV_per_atom": 54, "magnetic_order": "none"}, "run_times": {"this_property": ["Our DFT code, r²SCAN single point with Bader charges (18 atoms, 196 k-points): 46 s on 4 vCPUs (Intel Xeon)."]}}